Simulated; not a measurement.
{"formula": "Ba4Ir2O9", "space_group": "P-3m1", "property": "lattice thermal conductivity", "of": {"temperature_K": 300}, "method": {"name": "the phonons' Boltzmann equation with three-phonon, four-phonon and isotope scattering but none by electrons or spins, and wave-like tunnelling between branches, on forces from r²SCAN", "program": "The DFT code, phono3py 4.13 and FourPhonon 1.3, with our own scripts for the force constants", "known_error": "In our test on six metals, against the lattice's part in published calculations that have the electrons' scattering, three came within 15% and three were about 2 to 4 times too high, and four carbides and nitrides that we checked for their high values were 4 to 9 times too high."}, "notes": ["The crystal is taken as perfectly ordered, and any mixing of its elements on one kind of site, as in a solid solution, would usually lower the conductivity, and greatly if their masses differ widely.", "The conductivity is a mean over directions, for the perfect lattice as it is at 0 K, whether or not that survives to this temperature.", "The force constants were fitted to the forces in 84 randomly displaced supercells, without the long-range forces of Born charges, which need a gap.", "The forces are those of the ferromagnetic state that was calculated, at 0 K. Heat that the spins carry is left out, and so is their scattering of phonons. That scattering would lower the lattice's part, above all where the spins are disordered.", "In r²SCAN the crystal has no gap, or one of under 0.1 eV. Heat that electrons carry, which is most of a good metal's, is left out, and so is their scattering of phonons. In our test, InAs, InSb and black phosphorus, whose calculated gaps are under 0.1 eV, came within 13% of their measured conductivities. Cu, TiC and θ-TaN came within 15% of the lattice's part in published calculations that have that scattering, but W was 4 times as high. Al was about 2 to 3.5 times as high as published even without it. TiN, HfN, TaC and NbC, which were checked for their high values, were 4 to 9 times as high as published lattice parts.", "The strongest bonds set the cubic forces' share, which says little of a loosely held atom.", "The carriers' medians are weighted by the heat that each mode carries, and that of the free path needn't be the product of the other two. These medians follow whichever modes still carry the heat, so more scattering can raise them.", "Branches are counted from the lowest at each wavevector.", "The phonons' mesh has 567 wavevectors, and a listed mode's share of the heat is that of all its equivalent wavevectors together. The modes nearest Γ also stand for the longer waves that the mesh misses, so their shares, and those of the lowest frequencies, depend on the mesh.", "Tunnelling between branches is in the conductivity, and is left out of the shares of the heat and of the medians. Tunnelling isn't calculated again for any figure in grains, with one isotope or without four-phonon scattering.", "The grains' walls are taken to scatter every phonon.", "The heat capacity and the diffusivity too are the vibrations' alone.", "The supercells' electrons are smeared by 0.2 eV, which weakens any anomaly that comes from the Fermi surface.", "Wavevectors q are in the reciprocal axes of the conventional cell.", "The values leave out spin–orbit coupling.", "The remaining notes are on the crystal's structure and ground state.", "Without a U, r²SCAN can turn an insulating oxide or halide with moments into a metal.", "The magnetic orders were compared without spin–orbit coupling, which is strong on Ir, and can change which is lowest.", "r²SCAN can give a metal moments that are too large, or that the real one lacks, and can choose the wrong order."], "caution": "The crystal's structure or ground state is in some doubt; see the notes after the results.", "values": {"conductivity_W_per_m_K": 2.0, "conductivity_by_axis_W_per_m_K": {"a": 2.2, "b": 2.2, "c": 1.5}, "isotopically_pure_conductivity_W_per_m_K": 2.0, "conductivity_in_100_nm_grains_W_per_m_K": 1.6, "lattice_thermal_diffusivity_mm2_per_s": 0.9, "isochoric_heat_capacity_MJ_per_m3_K": 2.19, "heat_carriers": {"median_free_path_nm": 13, "median_speed_km_per_s": 2.3, "median_lifetime_ps": 5.7, "percent_of_heat_capacity_that_carries_half_the_heat": 1.1}, "frequency_below_which_heat_is_carried_cm-1": {"50%": 47, "90%": 142}, "percent_of_heat_by_frequency_cm-1": {"0 to 50": 52, "50 to 100": 26, "100 to 150": 13, "150 to 200": 3, "200 to 250": 1, "250 to 300": 1, "over 300": 4}, "percent_of_heat_by_branch": {"1": 25, "2": 23, "3": 23, "4": 1, "5": 1, "6": 1, "7 to 45": 26}, "modes_that_carry_the_most_heat": [{"branch": 3, "at": "q = (1/9, 0, 0)", "equivalent_wavevectors": 6, "frequency_cm-1": 35, "speed_km_per_s": 4.5, "lifetime_ps": 16, "percent_of_heat": 7.0}, {"branch": 2, "at": "q = (1/9, 0, 0)", "equivalent_wavevectors": 6, "frequency_cm-1": 21, "speed_km_per_s": 2.9, "lifetime_ps": 30, "percent_of_heat": 5.2}, {"branch": 3, "at": "q = (0, 1/9, 1/7)", "equivalent_wavevectors": 6, "frequency_cm-1": 43, "speed_km_per_s": 3.9, "lifetime_ps": 12, "percent_of_heat": 3.0}, {"branch": 3, "at": "q = (1/9, 0, 1/7)", "equivalent_wavevectors": 6, "frequency_cm-1": 42, "speed_km_per_s": 4.1, "lifetime_ps": 11, "percent_of_heat": 3.0}, {"branch": 1, "at": "q = (1/9, 0, 0)", "equivalent_wavevectors": 6, "frequency_cm-1": 20, "speed_km_per_s": 2.7, "lifetime_ps": 17, "percent_of_heat": 2.8}, {"branch": 1, "at": "q = (1/9, 1/9, 1/7)", "equivalent_wavevectors": 12, "frequency_cm-1": 32, "speed_km_per_s": 2.6, "lifetime_ps": 9.8, "percent_of_heat": 1.8}, {"branch": 3, "at": "q = (1/9, 1/9, 1/7)", "equivalent_wavevectors": 12, "frequency_cm-1": 61, "speed_km_per_s": 3.1, "lifetime_ps": 6.6, "percent_of_heat": 1.8}, {"branch": 2, "at": "q = (0, 1/9, 1/7)", "equivalent_wavevectors": 6, "frequency_cm-1": 24, "speed_km_per_s": 2.4, "lifetime_ps": 17, "percent_of_heat": 1.7}], "heat_capacity_weighted_anharmonic_linewidth_percent_of_frequency": 3.4, "cubic_forces_at_classical_thermal_displacements_percent_of_harmonic": 16, "four_phonon_percent_of_heat_carrying_phonons_scattering": 10, "tunnelling_percent_of_conductivity": 15}, "structure": {"cell": {"a": 5.855, "c": 8.039}, "sites": [["Ba", "1a", 0, 0, 0], ["Ba", "1b", 0, 0, 0.5], ["Ba", "2d", "1/3", "2/3", 0.2745], ["Ir", "2d", "1/3", "2/3", 0.8539], ["O", "3e", 0.5, 0, 0], ["O", "6i", 0.1791, 0.8209, 0.7198]], "relaxed_in": "r²SCAN", "starting_structure": "a calculated one, made by putting other elements into a structure from the Materials Project or the Crystallography Open Database and relaxing it with the learned potential PET-OMat"}, "ground_state": {"method": "r²SCAN", "program": "dft", "energy_above_hull_meV_per_atom": 24, "magnetic_order": "ferromagnetic", "kind_of_order_is_decided_in_this_method": false}, "notes_on_the_results": {"notes": ["The conductivity would be 11% higher without four-phonon scattering, and 1% lower in the relaxation-time approximation.", "Our own correction for the longest sound waves, which phono3py's mesh samples poorly, gives 12% of the conductivity.", "A separate calculation of its harmonic spectrum, by frozen waves, found no imaginary mode at its own wavevectors.", "The remaining notes are on the crystal's structure and ground state.", "The magnetic order is undecided, since the lowest states are too close to rank with confidence.", "The Ir ions lie on a symmetry axis and, by a rough count from the net moment, may have their d level partly filled, and no run started from a Jahn–Teller distortion that alternates from ion to ion. So r²SCAN could have missed a gap that needs such a distortion, or an order of the orbitals or charges.", "Spin–orbit coupling takes the ground state's density of states at the Fermi level from 0.17 to 0.21 per eV per atom.", "By the formula's charges, its Ir has four 5d electrons, and in an octahedron spin–orbit coupling usually leaves such an ion with no moment (J = 0). So the real crystal may well have no moments on Ir, and no order of them. In our tests K₂OsBr₆ and Ba₂YIrO₆ kept their moments even with the coupling, though both are really non-magnetic (Warzanowski et al., doi:10.1103/PhysRevB.108.125120, 2023; and Hammerath et al., arXiv:1707.06027, 2017)."]}, "run_times": {"this_property": ["Drawing of randomly displaced supercells: 1 s on 4 vCPUs (AMD EPYC).", "r²SCAN single point, 88 runs (spin-polarised): from 33 s (45 atoms, 25 k-points) to 3.9 min (75 atoms, 20 k-points) on 16 vCPUs, summing to 1.9 h.", "phono3py and FourPhonon, phonon Boltzmann transport with three-phonon scattering and randomly sampled four-phonon processes, after a fit of force constants to given forces (15 atoms, 567 three-phonon q-points): 5.7 min on 16 vCPUs (AMD EPYC).", "Together these used 32 vCPU-hours."]}}